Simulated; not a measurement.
{"formula": "Eu2SnS4", "space_group": "Pbam", "property": "relaxed structure and formation energy", "method": {"name": "r²SCAN+rVV10", "program": "dft"}, "notes": ["The values with spin–orbit coupling rest on a further run, with no atom moved and the spins started along c. All the others leave it out.", "The hull is built from a list of measured and predicted phases of these elements, in the same method. Most of those were relaxed by a learned potential and then loosely by DFT, which in a few left the potential's cell as it was.", "The states at the Fermi level are averaged over about 0.1 eV.", "A label such as S1 counts that element's sites, in the structure's order.", "r²SCAN can make the volume of a compound of divalent Eu 5% too small."], "caution": "Some of these results are doubtful; see the notes after them.", "values": {"formation_energy_eV_per_atom": -1.686, "energy_above_hull_meV_per_atom": 16, "cohesive_energy_eV_per_atom": 4.62, "band_gap_eV": 0.0, "states_at_fermi_level_per_eV_per_atom": 0.65, "unenhanced_sommerfeld_coefficient_mJ_per_K2_per_mol_of_atoms": 1.53, "density_g_per_cm3": 5.47, "volume_Å3_per_atom": 23.88, "magnetic_order": "antiferromagnetic", "kind_of_order_is_decided_in_this_method": true, "net_moment_μB_per_formula_unit": 0.0, "formation_energy_with_spin_orbit_eV_per_atom": -1.69, "band_gap_with_spin_orbit_eV": 0.0, "states_at_fermi_level_with_spin_orbit_per_eV_per_atom": null, "dimensions_of_bonding": 3, "is_polar": false, "nearest_neighbours_Å": {"Sn–S": 2.54, "Eu–S": 2.87}, "neighbours": {"Eu": "7 S at 2.87 to 3.20 Å", "Sn": "6 S (2 at 2.54 and 4 at 2.70 Å) [SnS₆ octahedron, angles 83 to 97°]", "S1": "2 Sn at 2.70 Å and 3 Eu (1 at 2.96, 1 at 2.98 and 1 at 3.20 Å)", "S2": "1 Sn at 2.54 Å and 4 Eu (2 at 2.87 and 2 at 2.88 Å)"}, "shortest_distances_of_other_pairs_Å": {"Eu–Eu": 3.91}, "lowest_mixture_of_other_formulas": [{"formula": "Eu5Sn3S12", "space_group": "Pmc2_1", "share_of_atoms": 0.714, "formation_energy_eV_per_atom": -1.582}, {"formula": "EuS", "space_group": "Fm-3m", "share_of_atoms": 0.214, "formation_energy_eV_per_atom": -2.493, "structure_is_from": "the Materials Project"}, {"formula": "SnS", "space_group": "Pnma", "share_of_atoms": 0.071, "formation_energy_eV_per_atom": -0.522, "structure_is_from": "the Materials Project"}], "energy_above_that_mixture_meV_per_atom": 16}, "measured": ["The calculation began from the structure of COD 1536636 (Pocha et al., Zeitschrift für anorganische und allgemeine Chemie 629, 1379, 2003).", "Measured on Eu2SnS4 (orthorhombic): density 4.95 g/cm³ (from X-ray cell).", "Measured on Eu2SnS4 (orthorhombic): density 4.77 g/cm³ (calculated from X-ray doubled cell).", "Measured on Eu2SnS4 (orthorhombic): density 4.95 g/cm³ (calculated from X-ray cell).", "Measured on Eu2SnS4 (Pnma): volume 26.41 Å³/atom (diffraction)."], "structure": {"cell": {"a": 7.179, "b": 11.465, "c": 4.062}, "sites": [["Eu", "4g", 0.0902, 0.3182, 0], ["Sn", "2b", 0, 0, 0.5], ["S", "4g", 0.233, 0.0536, 0], ["S", "4h", 0.1288, 0.794, 0.5]], "relaxed_in": "r²SCAN+rVV10", "before_relaxation": {"source": "a measured one from the Crystallography Open Database", "space_group": "Pnma", "cell": {"a": 11.187, "b": 8.768, "c": 7.538}, "sites": [["Eu", "8d", 0.1893, 0.0049, 0.1195], ["Sn", "4c", 0.0307, 0.25, 0.6112], ["S", "4c", 0.1926, 0.25, 0.4005], ["S", "4c", 0.317, 0.25, 0.9045], ["S", "8d", 0.0635, 0.0184, 0.7706]]}}, "notes_on_the_results": {"notes": ["DFT reaches this structure both by itself and after a learned potential has taken the relaxation's first steps. No distortion of lower symmetry was looked for, except any that an order of spins or orbitals brings, so the crystal may be unstable against one.", "Its volume ends 10% smaller than in the measured structure from which it began, which is beyond the usual error.", "The crystal's relaxation began in space group Pnma with 28 atoms in the primitive cell, and ended within 0.03 Å of the higher symmetry of space group Pbam.", "Through its 7 S, Eu shares faces with 2 Eu, edges with 3 Eu and 4 Sn, and corners with 6 Eu and 2 Sn. Through its 6 S, Sn shares edges with 8 Eu and 2 Sn, and corners with 4 Eu.", "The formation energy is relative to distorted bcc Eu (antiferromagnetic in r²SCAN+rVV10), grey Sn and orthorhombic S₈.", "Learned potentials relaxed some other structures of this formula and put them higher, and DFT didn't calculate them, so one may still be lower.", "It has no gap, as the valence and conduction bands overlap, by at least 0.12 eV. r²SCAN puts europium's filled 4f states too high, which often closes a gap. In that functional the crystal's electrons nearly fill whole bands, so the real one may well be a semiconductor.", "r²SCAN+rVV10 can choose the wrong magnetic order in a metal.", "No value is given for the states at the Fermi level with spin–orbit coupling, since the states vary too steeply with energy there for an average to describe them."], "on_the_method": {"known_error": "On compounds with a large volume per atom in our tests, it missed measured formation enthalpies by 0.06 eV per atom and volumes by 1.7% on average. Its competing phases and elements may have used any of our builds. Put on one zero, their energies agreed within 0.13 meV per atom in nine of ten, but about one magnetic run in fifty ended in another state."}}, "run_times": {"relaxation_and_ground_state": ["The learned potential PET-OMat, first guess at the structure, which DFT may not use (28 atoms): 11 s on 4 vCPUs (AMD EPYC).", "r²SCAN+rVV10 single point, 51 runs (spin-polarised): from 15 s (28 atoms, 18 k-points) to 1.9 min (28 atoms, 72 k-points, light settings) on 16 vCPUs (AMD EPYC), summing to 43 min.", "r²SCAN+rVV10 relaxation, 6 runs (28 atoms, spin-polarised): from 16 s (24 k-points, 3 steps) to 2.2 min (72 k-points, 7 steps) on 16 vCPUs (AMD EPYC), summing to 6.6 min.", "r²SCAN+rVV10 single point with band energies (14 atoms, 270 k-points, bands at 147 k-points, spin-polarised): 72 s on 16 vCPUs (AMD EPYC).", "r²SCAN+rVV10 single point with density of states (14 atoms, 72 k-points, 576-point k-mesh for the density of states, spin-polarised): 35 s on 16 vCPUs (AMD EPYC).", "r²SCAN+rVV10+SOC single point with density of states (14 atoms, 72 k-points, 576-point k-mesh for the density of states): 1.9 min on 16 vCPUs (AMD EPYC).", "Together these used 14 vCPU-hours."]}}